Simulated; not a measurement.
{"film": "Co", "face": "Co(0001)", "precursor": "Co(CH2CHCH2)(CO)3", "co_reactants": ["O2", "CH3OH"], "about": "A calculated cycle of thermal atomic layer deposition (ALD), in growth on one face of the film itself, so it says nothing of nucleation on another material. Its values are calculated, and use a measurement only where they say so. The precursor and the process may never have been tried, and volatility wasn't calculated. * marks an adsorbed species, (g) a gas and (s) a solid. Formulas show which atoms are joined, and no multiple bonds.", "caveat": "In rev-vdW-DF2's tests of this slab with Cl, CO and an adatom, a finer k-mesh than the energies' moved an energy of adsorption by up to 0.02 eV (1.2%), a wider cell (where the site was the same) by 0.01 eV (0.7%), and more held layers by 0.02 eV (0.9%), where the percentages are of those energies' mean size. r²SCAN+rVV10 makes the clean slab a stronger magnet than rev-vdW-DF2 does (1.80 μB an atom against 1.67), and can stand apart on it: counted from CH₄ and H₂, it puts a C atom 0.67 eV higher, against at most 0.13 on the pure metals without spin.", "series": ["Thermal ALD on Co(0001) with O2 and then CH3OH, in which the metal's precursor changes", "Thermal ALD on Co(0001) from Co(CH2CHCH2)(CO)3, in which the co-reactant changes", "Thermal ALD from Co(CH2CHCH2)(CO)3 and O2 and then CH3OH, in which the film or its face changes"], "conditions": "Co(CH2CHCH2)(CO)3 at 10 Pa for 2 s, then O2 at 100 Pa for 10 s, then CH3OH at 100 Pa for 10 s, each followed by 5 s in vacuum.", "method": {"slab": "The slab was cut from the crystal at rev-vdW-DF2's lattice (a = 2.478, c = 4.003 Å), and is 6.0 Å thick, with its lowest 50% of atoms held. It's a magnet in rev-vdW-DF2, with up to 1.7 μB on an atom, and the learned potentials that proposed its structures take no spin.", "dft": "Plane-wave PAW DFT in our DFT code. Each adsorbed fragment and each step was calculated alone on a slab about 11 to 14 Å wide. Learned potentials proposed poses and paths, and rev-vdW-DF2 gave the structures and the adsorbates' harmonic vibrations. r²SCAN+rVV10, optB88-vdW and RPBE are single points on those. optB88-vdW is close kin to rev-vdW-DF2, so their agreement shows little. RPBE has no dispersion, and can leave a molecule unbound on those structures, which acts as a false barrier to its landing, so its kinetics means little for bulky precursors.", "network": "The steps were listed by rule: the loss of each ligand, the scissions of small fragments, chosen transfers of H and of ligands, and the ways to volatile products. A step outside that list may be faster. A metal complex or silane that any of our cycles doses is taken only in the pose in which it lands, even where a step makes it on the face. Some have a form that is lower by 0.2 to about 2 eV, so such a step can be far too slow. A larger ligand breaks down only by the one or two routes that a rough search with the learned potential PET-MAD found easiest, and takes H in one order. That choice matters: for one Ru precursor, adding other cycles' carbon fragments cut the growth 7 to 600 times, and the precursor's own deposition thousands of times.", "rates": "Harmonic transition-state theory, on the adsorbates' own modes less a saddle's lowest, with those under 50 cm⁻¹ raised to that, and ideal gases with their full entropy. There's no tunnelling, and equivalent paths count once. Diffusion and a molecule's landing in its adsorbed state are assumed to have no barrier. An atom joins or leaves a solid, with no barrier, as a bare adatom. On a flat face a lone one usually lies well above the solid, so the last ligand may leave more easily at a real step or island. A metal atom can also do so with one of the face's O, as at a kink, and in a further run with one halogen. Either can give etching, which may or may not be real. Where DFT's layers of a compound film's own elements, or of Al or Zn, gather into islands, atoms also pass straight between those and the solids, which can speed etching as well as growth, though a step's values are a lone adatom's. Other atoms first have to leave theirs.", "simulation": "Our own mean-field rate equations, with 15 sites a nm² and nothing fitted to measurements, ran from the clean face for up to 100 cycles. Residues can go on building up for thousands, so even a growth that isn't marked as still changing may later fall, or stop. By-products never return, one with a metal, Si or B but no C or H leaves no faster than its vapour pressure in that functional allows (where it isn't also a reactant, and the calculated solids and 100 Pa of O2 can make it up; RPBE's is often many powers of ten above the others', and can give false etching), and the face keeps its structure. In a cycle, residues stay on top and block the face, and a solid that their chemical potentials favour is only noted. The precursor was also run by itself, on the steps that all its cycles on this face share, and once more with its metal's carbides, nitrides, oxides and phosphides free to grow and one atomic layer of the film within reach. Any carbon of its own can also become graphite, with no barrier, in a third such run, and in no other. In those three its own O, and its N except on a nitride, are crowded as its other fragments are. No other solid has a surface of its own, so the model can miss the growth of an oxide that ends a real window. The cycles ended sooner only where they repeated exactly, or were very slow to integrate. Any others are marked as still changing if their deposit varied by over 5% plus 0.005 atoms a nm² in the last 30, unless they swing. A swing's mean can depend on the time steps. Bare foreign adatoms that are under 1e-20 a site name no solid, unless the face also holds islands of them, or bare carbon chains.", "crowding": "A fragment's binding weakens as in DFT's layers of it, or of one with the same two or more atoms other than H, and steeply beyond the densest, which a small cell can make too sharp for a large ligand. Any other, and NH3, is raised by the layer's spreading pressure times its van der Waals footprint, and if it's volatile by at most its binding. Any attraction in DFT's layers is left out, unless single atoms gather into islands. A gas with a calculated vapour pressure counts as volatile above 1e-4 Pa, a sharp switch that can itself start or stop the growth. Only this cycle's own layers lend their curves, so another cycle on this face may crowd the same fragment differently. A molecule that may lie on top of the layer takes almost no room, so one that evaporates slowly can pile up past a layer. A metal complex's saddle is raised as its reactants are, and any other by the mean of its two sides. There are no hydrogen bonds between unlike species, so NH3 and H2O are hindered too much. In 5678 of our rev-vdW-DF2 calculations of a fragment or a saddle in a layer of another, made after this rule was chosen, the mean rise was 0.52 eV, and 0.80 eV by this rule, whose mean error was 0.50 eV (77% of the rises' mean size). 40% of those layers were of O, CO, Cl or F, and 75% on pure metals. A full layer can jam, since a step's products need their whole size in it, which can give a false lack of growth. Growth can be very sensitive to those sizes: making one residue 7% smaller cut one cycle's a hundredfold, and giving fragments that differ only in H their own sizes, in place of one, moved some onsets by over 200 K, in several functionals alike. The model also assumes that H crowds only H, that bare metal atoms crowd only each other, that a co-reactant's own O, N, halogen, Si, B, Al or Zn species crowd only each other (but for O beside a halide or oxide precursor), and that all the rest crowd each other. In DFT's layers those groups do crowd each other. The assumption stands in for a real layer's defects and for reactions on top of it, so the groups' amounts can add up to more than a real face holds. One further run has a single group. Where a layer was calculated in two cells, and its lone fragment binds more strongly in the wider one than in the narrower, that gain is left out, as is any smaller repulsion."}, "checks_against_measurements": ["This model missed our pass mark against published processes (70% of each outcome right, and temperatures within 50 K, better than guessing their median and 75% in order). So did an earlier version, whose cases guided its changes. It ran at its own doses, on flat faces, and is fitted to no case, but wasn't built blind to any. Growth counted, self-limited or not, at any temperature that the paper tried, unless one foreign solid stayed favoured. The figures are rev-vdW-DF2's. Its new cases are too few for a pass. Of 6 processes that grew the metal, it grew it in 3, but all of those are just old cases with one more dose. In 6 that grew an oxide or a nitride, it grew no metal, but nothing else either. For 7 precursors, its temperatures of decomposition were a mean 219 K from the published ones (42% of the absolute temperature; +162 K with its sign), or 120 K (23%; +40 K) if their carbon can become graphite, against 85 K for guessing their median. Many of the published ones are only upper bounds, and one is disputed. On the old cases, which are no test of the changes, it grew the metal in 19 of the 24 that did (RPBE in 4, and rev-vdW-DF2 in 2 if every adsorbate crowds every other), and wrongly in 3 of the 11 that didn't. It was off by 78 K (16%; +58 K) in 18 lowest reported temperatures of growth, against 47 K for guessing, and by 267 K (50%; +255 K) in 8 of decomposition, or 126 K (24%; +37 K) with graphite, against 86 K. Temperatures outside 50 to 650 °C count as those ends, and without graphite 9 of the 15 precursors didn't decompose below 650 °C. Most of the processes that grew the metal burn the ligands of Ru, Rh or Ir, and none confirms the model's growth from a chloride, or of a silicide or an aluminide.", "The model also missed our pass mark on published processes for Co, Cu, Ni, Pt, W and four nitrides, with no silicide or aluminide among them. They were listed beforehand, but the model was then changed after runs on closely related cycles, and a few weren't calculated. In rev-vdW-DF2 it grew the metal in 13 of 15 that did (7 if every adsorbate crowds every other, and 4 in RPBE), though two of those were only a Cu precursor's own decomposition. The count stayed at 13 until more of nitrogen's steps were added, which made it 14, but that came after these results had been seen, so the gain is no test. It grew the metal in just 2 of 12 more that had been set aside as poorer tests. It grew a conducting nitride in 2 of 10 that did, and only from 450 °C. Of 28 that gave an oxide, another nitride or nothing, it wrongly grew the conductor in 11 (4 with that crowding), and nothing in 14. With O₂ or O₃ as the only co-reactant, all 12 processes of Co, Cu, Ni and W really gave oxides, but it gave the metal in 7. It was off by a mean 122 K (23% of the absolute temperature; +89 K with its sign) in 11 lowest reported temperatures of growth, most of all on the nitrides, against 79 K for guessing their median. In 11 temperatures of decomposition, many only bounds and none on Cu or Ni, it was off by 264 K (51%; +264 K), or 135 K (26%; +84 K) with graphite, against 66 K. Those figures count as 650 °C the 2 that didn't grow below that, and the 7 that didn't decompose (1 with graphite).", "Against the tabulated enthalpies of 26 whole reactions of 12 precursors (halides, carbonyls and RuO₄), for each molecule of precursor, the mean absolute error was 1.57 eV (47% of the mean size) in rev-vdW-DF2, 1.59 (47%) in r²SCAN+rVV10, 1.94 (57%) in optB88-vdW and 1.76 (52%) in RPBE. Every one was too far uphill in every method, so the methods' spread doesn't show this error. VASP repeated three of them in all but RPBE, and was a further 0.05 to 0.36 eV uphill (2% to 13% of the error). In rev-vdW-DF2, 93 differences between them of over 0.3 eV (5.1 on average) were 15% off, and 95% had the right sign. So rev-vdW-DF2 missed our pass mark (0.5 eV and 15%). For 3 that burn two precursors' ligands, the mean absolute error was 5.53 eV (8.9% of the mean size) in rev-vdW-DF2, 4.46 (7.1%) in r²SCAN+rVV10, 5.67 (9.1%) in optB88-vdW and 4.88 (7.8%) in RPBE. So rev-vdW-DF2 missed our pass mark (the same).", "Against 15 barriers of small molecules on Ru, Rh, Ir and NiAl, derived from measurements (three are those of functionals that match molecular beams, one of them RPBE), the mean absolute error was 0.41 eV (46% of the mean size) in rev-vdW-DF2, 0.50 (55%) in r²SCAN+rVV10, 0.35 (39%) in optB88-vdW and 0.16 (18%) in RPBE. On average rev-vdW-DF2 put the 7 from the gas 0.56 eV (77%) too low, the 5 splittings on the surface 0.29 eV (31%) too low and the 3 recombinations 0.28 eV (22%) too high. In rev-vdW-DF2, 29 differences between them of over 0.2 eV (0.87 on average) were 58% off, and 86% had the right sign. So rev-vdW-DF2 missed our pass mark (0.2 eV and 25%, with differences under 50% off and 85% right in sign). RPBE met it. Trends between faces are barely tested. No measured case had a halogen, a precursor or a large ligand, or was on Mo or a silicide.", "Against 9 binding energies of H, O and small molecules on Ru, Rh and Ir, derived from measurements, the mean absolute error was 0.33 eV (29% of the mean size) in rev-vdW-DF2, 0.49 (43%) in r²SCAN+rVV10, 0.33 (29%) in optB88-vdW and 0.29 (25%) in RPBE. In rev-vdW-DF2, all of them were too strong. RPBE's error is mostly that of NH₃ and two alkanes, which it binds too weakly or not at all. In rev-vdW-DF2, 7 differences between them of over 0.2 eV (0.61 on average) were 25% off, and 100% had the right sign. So rev-vdW-DF2 missed our pass mark (0.2 eV and 25%, with differences under 50% off and 85% right in sign). Trends between faces are barely tested. No measured case had a halogen, a precursor or a large ligand, or was on Mo or a compound."], "this_network": {"fragments": 69, "steps": {"with a saddle": 128, "with no saddle on their lowest proposed path": 3, "with an estimated top": 2}, "layers": 11}, "how_steps_are_given": "Each functional's list is the reaction energy and the barrier (electronic, in eV), and log10 of the rate constant per second at 200, 300 and 400 °C. All are for the bare face, and count from reactants that lie apart, so crowding changes them. A rate is the constant times each reactant's coverage, and a landing's is for one site at its dose's pressure. The bonds and the prefactor are rev-vdW-DF2's, and the prefactor goes with the electronic barrier at 300 °C. The lists of fastest steps rank only scissions, chosen transfers and desorption, and not additions or most other reverse steps, which may be faster.", "cycle": {"simulation": "rev-vdW-DF2's at 225 °C", "outcome": "self-limited growth", "its last cycle's balance for each Co atom, to two figures, without traces but with side reactions, which an endless supply of gas can make huge": "Co(CH2CHCH2)(CO)3(g) + 5.3 CH3OH(g) + 4 O2(g) → Co(s) + 0.066 CH2CCH2(g) + 5.1 CO2(g) + 5.9 CO(g) + 13 H2(g) + 0.1 H2O(g)", "route": "One closed route along that cycle's net flows, for one unit of Co. Others run beside it, so its net reaction needn't be the balance. On balance this route takes up no CH3OH.", "net": {"reaction": "Co(CH2CHCH2)(CO)3(g) + 3 O2(g) → Co(s) + 3 CO2(g) + 3 CO(g) + 5/2 H2(g)", "electronic energy, and free energy at 200, 300 and 400 °C with each gas at 1 bar, in eV": {"rev-vdW-DF2": [-9.4, -12.58, -13.14, -13.7], "r²SCAN+rVV10": [-9.14, -12.33, -12.89, -13.44], "optB88-vdW": [-9.53, -12.72, -13.28, -13.84], "RPBE": [-9.57, -12.76, -13.32, -13.88]}, "agreement": "The functionals agree on the sign at 300 °C, where they differ by up to 0.43 eV, or 3% of its mean size.", "by_other_methods": {"about": "Enthalpy at 298 K, partly from measurement. The gases and the solid's free atoms are in each method, in Gaussians, with rev-vdW-DF2's vibrations. The atoms condense by their elements' measured enthalpies of sublimation (CRC Handbook, 2000), and a compound forms from its elements in rev-vdW-DF2. It has no spin–orbit coupling, whose lowering of a heavy atom would put deposition further downhill. No rate or simulation uses it. Against the tabulated enthalpies of 12 reductions of gaseous halides and oxides by H₂, the mean absolute error was 0.46 eV (20% of the mean size) in ωB97M-V, 0.55 (23%) in ωB97M(2) and 0.35 (15%) in CCSD(T). So ωB97M-V missed our pass mark (0.5 eV and 15%). On the 26 reactions by which the slabs' methods were checked, the mean absolute error was 0.72 eV (21% of the mean size) in ωB97M-V, 0.85 (25%) in ωB97M(2) and 0.32 (9.4%) in CCSD(T). On the 3 that burn ligands, the mean absolute error was 1.68 eV (2.7% of the mean size) in ωB97M-V, 1.68 (2.7%) in ωB97M(2) and 0.32 (2.1%) in CCSD(T) (on the 1 that gave a value). No scored case had Rh or Ir. The double hybrid ωB97M(2) can break down on Ni and Co complexes: it gives 4.0 eV for Ni(CO)4 → Ni + 4 CO, over twice CCSD(T)'s 1.9. No scored case had Co.", "enthalpy_at_25_°C_eV": {"ωB97M-V": -12.49, "ωB97M(2)": -8.87}}}, "doses": [{"dose": "Co(CH2CHCH2)(CO)3", "sum": "Co(CH2CHCH2)(CO)3(g) → Co(s) + 3 CO(g) + 5/2 H2(g) + 3 C*", "steps": [{"step": "Co(CH2CHCH2)(CO)3(g) → Co(CH2CHCH2)(CO)3*", "rev-vdW-DF2": [-2.64, 0.0, 3.8, 3.7, 3.7], "r²SCAN+rVV10": [-2.75, 0.0, 3.8, 3.7, 3.7], "optB88-vdW": [-2.46, 0.0, 3.8, 3.7, 3.7], "RPBE": [-0.22, 0.0, 0.7, 0.2, -0.1]}, {"step": "Co(CH2CHCH2)(CO)3* → Co(CH2CHCH)(CO)3* + H*", "rev-vdW-DF2": [-0.42, 0.49, 9.1, 9.8, 10.3], "r²SCAN+rVV10": [-0.55, 0.78, 6.0, 7.3, 8.2], "optB88-vdW": [-0.27, 0.56, 8.4, 9.2, 9.8], "RPBE": [-0.18, 0.66, 7.4, 8.4, 9.1], "bonds_at_the_saddle": "C–H 1.67 Å", "log10_prefactor": 14.1}, {"step": "Co(CH2CHCH)(CO)3* → Co(CO)3* + CH2CHCH*", "rev-vdW-DF2": [-0.14, 0.3, 10.1, 10.7, 11.1], "r²SCAN+rVV10": [-0.29, 0.29, 10.2, 10.7, 11.1], "optB88-vdW": [-0.14, 0.22, 10.9, 11.4, 11.7], "RPBE": [0.07, 12.5, 12.7, 12.8], "bonds_at_the_saddle": "Co–C 3.43 Å", "log10_prefactor": 13.3}, {"step": "Co(CO)3* → Co(CO)2* + CO*", "rev-vdW-DF2": [-0.14, 0.1, 11.4, 11.6, 11.7], "r²SCAN+rVV10": [0.31, 9.2, 9.8, 10.2], "optB88-vdW": [-0.13, 0.18, 10.6, 10.9, 11.1], "RPBE": [-0.21, 0.3, 9.3, 9.9, 10.2], "bonds_at_the_saddle": "Co–O 2.38 Å", "log10_prefactor": 12.5}, {"step": "Co(CO)2* → Co(CO)* + CO*", "rev-vdW-DF2": [0.17, 0.28, 10.3, 10.8, 11.2], "r²SCAN+rVV10": [0.21, 11.1, 11.4, 11.7], "optB88-vdW": [0.18, 0.29, 10.2, 10.7, 11.1], "RPBE": [0.26, 10.4, 10.9, 11.3], "bonds_at_the_saddle": "Co–O 3.15 Å", "log10_prefactor": 13.2}, {"step": "CH2CHCH* → CHCHCH* + H*", "rev-vdW-DF2": [-0.1, 0.41, 10.0, 10.6, 11.0], "r²SCAN+rVV10": [0.04, 0.61, 7.8, 8.8, 9.5], "optB88-vdW": [-0.07, 0.44, 9.6, 10.3, 10.7], "RPBE": [0.01, 0.51, 8.9, 9.7, 10.3], "bonds_at_the_saddle": "C–H 1.65 Å", "log10_prefactor": 14.2}, {"step": "CHCHCH* → C2H2* + CH*", "note": "Its top is the highest of several saddles.", "rev-vdW-DF2": [-0.31, 0.64, 6.6, 7.7, 8.5], "r²SCAN+rVV10": [-0.07, 0.91, 3.7, 5.4, 6.5], "optB88-vdW": [-0.28, 0.7, 5.9, 7.2, 8.1], "RPBE": [-0.24, 0.73, 5.6, 6.9, 7.9], "bonds_at_the_saddle": "C–C 1.97 Å", "log10_prefactor": 13.3}, {"step": "Co(CO)* → Co* + CO*", "rev-vdW-DF2": [-0.07, 0.08, 11.8, 12.0, 12.1], "r²SCAN+rVV10": [-0.07, 0.04, 12.2, 12.3, 12.4], "optB88-vdW": [-0.1, 0.05, 12.1, 12.2, 12.3], "RPBE": [-0.18, 0.0, 13.0, 12.9, 12.9], "bonds_at_the_saddle": "Co–O 2.92 Å", "log10_prefactor": 12.7}, {"step": "C2H2* → 2 CH*", "rev-vdW-DF2": [0.46, 1.21, 0.8, 3.0, 4.5], "r²SCAN+rVV10": [1.15, 1.6, -3.4, -0.5, 1.6], "optB88-vdW": [0.42, 1.21, 0.8, 3.0, 4.5], "RPBE": [0.56, 1.28, 0.0, 2.4, 4.0], "bonds_at_the_saddle": "C–C 1.89 Å", "log10_prefactor": 13.6}, {"step": "CO* → CO(g)", "times": "3", "rev-vdW-DF2": [1.79, 1.79, -2.8, 0.4, 2.6], "r²SCAN+rVV10": [1.69, 1.69, -1.8, 1.2, 3.3], "optB88-vdW": [1.71, 1.71, -2.0, 1.0, 3.2], "RPBE": [1.22, 1.22, 3.2, 5.3, 6.8], "log10_prefactor": 16.1}, {"step": "CH* → C* + H*", "times": "3", "rev-vdW-DF2": [0.28, 1.03, 3.3, 5.1, 6.3], "r²SCAN+rVV10": [0.4, 1.22, 1.3, 3.4, 4.9], "optB88-vdW": [0.33, 1.09, 2.7, 4.5, 5.9], "RPBE": [0.44, 1.2, 1.6, 3.6, 5.1], "bonds_at_the_saddle": "C–H 1.66 Å", "log10_prefactor": 14.2}, {"step": "2 H* → H2*, with no saddle by assumption", "times": "5/2", "note": "Many starts of H2* fell apart as they relaxed on the learned potential PET-MAD, so the simulation lets it split and rejoin with no saddle, beside any path that has one. DFT didn't test that.", "reaction_energy_eV": {"rev-vdW-DF2": 0.81, "r²SCAN+rVV10": 0.94, "optB88-vdW": 0.78, "RPBE": 0.78}}, {"step": "H2* → H2(g)", "times": "5/2", "rev-vdW-DF2": [0.29, 0.29, 11.6, 12.0, 12.3], "r²SCAN+rVV10": [0.34, 0.34, 11.0, 11.6, 11.9], "optB88-vdW": [0.22, 0.22, 12.4, 12.7, 12.9], "RPBE": [0.02, 0.02, 13.0, 13.1, 13.1], "log10_prefactor": 14.6}, {"step": "Co* → Co(s)", "reaction_energy_eV": {"rev-vdW-DF2": -1.03, "r²SCAN+rVV10": -0.95, "optB88-vdW": -0.98, "RPBE": -0.94}}]}, {"dose": "O2", "sum": "3 O2(g) + 3 C* → 3 CO2(g)", "steps": [{"step": "O2(g) → O2*", "times": "3", "rev-vdW-DF2": [-0.83, 0.0, 5.2, 5.1, 5.1], "r²SCAN+rVV10": [-0.85, 0.0, 5.2, 5.1, 5.1], "optB88-vdW": [-0.87, 0.0, 5.2, 5.1, 5.1], "RPBE": [-0.15, 0.0, 3.5, 3.3, 3.3]}, {"step": "O2* → 2 O*, with no saddle by assumption", "times": "3", "note": "Many starts of O2* fell apart as they relaxed on the learned potential PET-MAD, so the simulation lets it split and rejoin with no saddle, beside any path that has one. DFT didn't test that.", "reaction_energy_eV": {"rev-vdW-DF2": -4.69, "r²SCAN+rVV10": -4.82, "optB88-vdW": -4.71, "RPBE": -4.36}}, {"step": "C* + O* → CO*", "times": "3", "rev-vdW-DF2": [-0.54, 1.74, -5.0, -1.8, 0.5], "r²SCAN+rVV10": [-0.79, 1.6, -3.5, -0.6, 1.5], "optB88-vdW": [-0.55, 1.76, -5.2, -1.9, 0.4], "RPBE": [-0.97, 1.66, -4.1, -1.0, 1.1], "bonds_at_the_saddle": "C–O 1.80 Å", "log10_prefactor": 13.5}, {"step": "CO* + O* → CO2*", "times": "3", "rev-vdW-DF2": [1.2, 1.43, -2.2, 0.5, 2.4], "r²SCAN+rVV10": [1.07, 1.16, 0.7, 2.8, 4.4], "optB88-vdW": [1.15, 1.41, -2.0, 0.6, 2.5], "RPBE": [0.49, 1.3, -0.8, 1.6, 3.3], "bonds_at_the_saddle": "O–C 1.59 Å", "log10_prefactor": 13.0}, {"step": "CO2* → CO2(g)", "times": "3", "rev-vdW-DF2": [12.5, 12.6, 12.7], "r²SCAN+rVV10": [0.23, 0.23, 11.7, 12.0, 12.1], "optB88-vdW": [0.21, 0.21, 11.9, 12.1, 12.3], "RPBE": [-0.07, 0.0, 13.0, 13.1, 13.1], "log10_prefactor": 14.0}]}]}, "competing_reactions": {"fastest_steps_of_each_reactant_and_ligand": {"Co(CH2CHCH2)(CO)3*": [{"step": "Co(CH2CHCH2)(CO)3* → Co(CH2CCH2)(CO)3* + H*, with no saddle by assumption", "note": "Many starts of Co(CH2CHCH2)(CO)3* fell apart as they relaxed on the learned potential PET-MAD, so the simulation lets it split and rejoin with no saddle, beside any path that has one. DFT didn't test that.", "reaction_energy_eV": {"rev-vdW-DF2": -0.31, "r²SCAN+rVV10": -0.22, "optB88-vdW": -0.15, "RPBE": 0.38}}, {"step": "Co(CH2CHCH2)(CO)3* → Co(CO)3* + CH2CHCH2*", "rev-vdW-DF2": [-0.56, 0.27, 10.9, 11.4, 11.7], "r²SCAN+rVV10": [-0.93, 0.14, 12.3, 12.5, 12.6], "optB88-vdW": [-0.45, 0.27, 11.0, 11.4, 11.7], "RPBE": [-0.43, 0.2, 11.7, 12.0, 12.2], "bonds_at_the_saddle": "Co–C 2.49 Å", "log10_prefactor": 13.7}, {"step": "Co(CH2CHCH2)(CO)3* → Co(CH2CHCH2)(CO)2* + CO*", "rev-vdW-DF2": [-0.52, 10.9, 11.2, 11.4], "r²SCAN+rVV10": [-0.36, 0.26, 9.8, 10.3, 10.6], "optB88-vdW": [-0.48, 0.13, 11.1, 11.4, 11.6], "RPBE": [-0.55, 0.13, 11.1, 11.3, 11.5], "bonds_at_the_saddle": "Co–O 2.21 Å", "log10_prefactor": 12.5}, {"step": "Co(CH2CHCH2)(CO)3* → Co(CH2CHCH2)(CO)3(g)", "rev-vdW-DF2": [2.64, 2.64, -9.7, -4.7, -1.2], "r²SCAN+rVV10": [2.75, 2.75, -10.8, -5.7, -2.0], "optB88-vdW": [2.46, 2.46, -7.7, -3.1, 0.1], "RPBE": [0.22, 0.22, 13.0, 13.1, 13.1], "log10_prefactor": 18.5}], "O2*": [{"step": "O2* → 2 O*", "note": "Its lowest proposed path had no saddle. Any further barrier is the height of a pose on that path over the lowest one.", "rev-vdW-DF2": [-4.69, 0.0, 13.0, 13.1, 13.1], "r²SCAN+rVV10": [-4.82, 0.0, 13.0, 13.1, 13.1], "optB88-vdW": [-4.71, 0.0, 13.0, 13.1, 13.1], "RPBE": [-4.36, 0.0, 13.0, 13.1, 13.1], "log10_prefactor": 13.1}, {"step": "O2* → O2(g)", "rev-vdW-DF2": [0.83, 0.83, 7.4, 8.8, 9.8], "r²SCAN+rVV10": [0.85, 0.85, 7.2, 8.7, 9.7], "optB88-vdW": [0.87, 0.87, 7.0, 8.5, 9.5], "RPBE": [0.15, 0.15, 13.0, 13.1, 13.1], "log10_prefactor": 16.1}], "CH3OH*": [{"step": "CH3OH* → CH3OH(g)", "rev-vdW-DF2": [0.57, 0.57, 10.5, 11.3, 11.9], "r²SCAN+rVV10": [0.7, 0.7, 9.1, 10.2, 10.9], "optB88-vdW": [0.61, 0.61, 10.0, 11.0, 11.6], "RPBE": [0.0, 0.0, 13.0, 13.1, 13.1], "log10_prefactor": 16.4}, {"step": "CH3OH* → CH3O* + H*", "rev-vdW-DF2": [-0.81, 0.79, 6.4, 7.6, 8.4], "r²SCAN+rVV10": [-1.05, 0.79, 6.4, 7.6, 8.4], "optB88-vdW": [-0.78, 0.85, 5.9, 7.1, 8.0], "RPBE": [-0.53, 0.97, 4.6, 6.1, 7.1], "bonds_at_the_saddle": "O–H 1.30 Å", "log10_prefactor": 14.6}, {"step": "CH3OH* → CH2OH* + H*", "rev-vdW-DF2": [0.03, 0.86, 4.4, 5.7, 6.7], "r²SCAN+rVV10": [-0.05, 0.94, 3.6, 5.0, 6.1], "optB88-vdW": [0.97, 3.3, 4.8, 5.9], "RPBE": [0.41, 1.14, 1.5, 3.3, 4.6], "bonds_at_the_saddle": "C–H 1.52 Å", "log10_prefactor": 13.3}], "CH2CHCH2*": [{"step": "CH2CHCH2* → CH2CHCH* + H*", "rev-vdW-DF2": [0.0, 0.5, 9.0, 9.7, 10.2], "r²SCAN+rVV10": [0.09, 0.7, 6.8, 7.9, 8.7], "optB88-vdW": [0.04, 0.55, 8.4, 9.2, 9.8], "RPBE": [0.08, 0.61, 7.8, 8.7, 9.4], "bonds_at_the_saddle": "C–H 1.69 Å", "log10_prefactor": 14.1}, {"step": "CH2CHCH2* + O* → CH2CHCH* + OH*", "rev-vdW-DF2": [0.31, 1.13, 2.2, 4.1, 5.4], "r²SCAN+rVV10": [0.22, 1.03, 3.2, 4.9, 6.1], "optB88-vdW": [0.33, 1.19, 1.5, 3.5, 4.9], "RPBE": [0.32, 1.15, 1.9, 3.9, 5.2], "bonds_at_the_saddle": "C–H 1.46 Å, H–O 1.25 Å", "log10_prefactor": 14.0}], "CO*": [{"step": "CO* → CO(g)", "values": "as above"}, {"step": "CO* → C* + O*", "rev-vdW-DF2": [0.54, 2.28, -11.9, -7.7, -4.8], "r²SCAN+rVV10": [0.79, 2.39, -13.0, -8.7, -5.6], "optB88-vdW": [0.55, 2.31, -12.1, -7.9, -5.0], "RPBE": [0.97, 2.62, -15.5, -10.7, -7.3], "bonds_at_the_saddle": "C–O 1.80 Å", "log10_prefactor": 12.4}]}, "the_precursor_alone": {"about": "One dose and purge of the precursor on the clean face at 400 °C, in rev-vdW-DF2's simulation.", "gases_given_off_less_taken_up_per_nm2": {"CO(g)": 33, "H2(g)": 15, "Co(CH2CHCH2)(CO)3(g)": -11, "CH2CCH2(g)": 6.3, "C2H2(g)": 0.0054}, "left_on_each_nm2": {"C*": 14}, "one_of_its_routes": "Co(CH2CHCH2)(CO)3(g) → Co(s) + CH2CCH2(g) + 3 CO(g) + 1/2 H2(g)", "steps": [{"step": "Co(CH2CHCH2)(CO)3(g) → Co(CH2CHCH2)(CO)3*", "values": "as above"}, {"step": "Co(CH2CHCH2)(CO)3* → Co(CH2CCH2)(CO)3* + H*, with no saddle by assumption", "values": "as above"}, {"step": "Co(CH2CCH2)(CO)3* → Co(CH2CCH2)(CO)2* + CO*", "rev-vdW-DF2": [-0.13, 0.15, 11.8, 12.1, 12.2], "r²SCAN+rVV10": [0.06, 0.27, 10.5, 11.0, 11.3], "optB88-vdW": [-0.14, 0.14, 11.9, 12.1, 12.3], "RPBE": [-0.45, 0.03, 13.0, 13.0, 13.1], "bonds_at_the_saddle": "Co–O 2.70 Å", "log10_prefactor": 13.3}, {"step": "Co(CH2CCH2)(CO)2* → Co(CH2CCH2)(CO)* + CO*", "rev-vdW-DF2": [-0.26, 0.07, 12.2, 12.4, 12.5], "r²SCAN+rVV10": [-0.28, 0.06, 12.4, 12.5, 12.6], "optB88-vdW": [-0.28, 0.02, 12.8, 12.8, 12.9], "RPBE": [-0.43, 0.0, 13.0, 13.1, 13.1], "bonds_at_the_saddle": "Co–O 2.44 Å", "log10_prefactor": 13.0}, {"step": "Co(CH2CCH2)(CO)* → Co(CH2CCH2)* + CO*", "rev-vdW-DF2": [0.33, 0.49, 8.0, 9.0, 9.6], "r²SCAN+rVV10": [0.0, 0.41, 8.9, 9.7, 10.2], "optB88-vdW": [0.33, 0.44, 8.6, 9.4, 10.0], "RPBE": [0.21, 0.33, 9.7, 10.3, 10.8], "bonds_at_the_saddle": "Co–C 2.96 Å", "log10_prefactor": 13.3}, {"step": "Co(CH2CCH2)* → Co* + CH2CCH2*", "rev-vdW-DF2": [0.24, 0.43, 8.1, 9.0, 9.6], "r²SCAN+rVV10": [0.58, 0.69, 5.4, 6.7, 7.7], "optB88-vdW": [0.18, 0.37, 8.8, 9.5, 10.0], "RPBE": [0.12, 0.34, 9.2, 9.8, 10.3], "bonds_at_the_saddle": "Co–C 2.80 Å", "log10_prefactor": 12.8}, {"step": "CH2CCH2* → CH2CCH2(g)", "rev-vdW-DF2": [1.8, 1.8, -1.7, 1.6, 3.9], "r²SCAN+rVV10": [1.82, 1.82, -1.9, 1.4, 3.8], "optB88-vdW": [1.66, 1.66, -0.2, 2.8, 4.9], "RPBE": [0.64, 0.64, 10.8, 11.9, 12.6], "log10_prefactor": 17.5}, {"step": "CO* → CO(g)", "times": "3", "values": "as above"}, {"step": "2 H* → H2*, with no saddle by assumption", "times": "1/2", "values": "as above"}, {"step": "H2* → H2(g)", "times": "1/2", "values": "as above"}, {"step": "Co* → Co(s)", "values": "as above"}]}, "by_thermodynamics": {"about": "Each reactant's most favourable overall reaction by itself or with the film, whatever its rate, among the calculated solids and this network's gases, by rev-vdW-DF2's free energy at 300 °C.", "Co(CH2CHCH2)(CO)3": {"reaction": "Co(CH2CHCH2)(CO)3(g) → Co(s) + 13/4 C(s) + 3/2 CO2(g) + 5/4 CH4(g)", "electronic energy, and free energy at 200, 300 and 400 °C with each gas at 1 bar, in eV": {"rev-vdW-DF2": [-2.87, -3.62, -3.77, -3.91], "r²SCAN+rVV10": [-3.17, -3.92, -4.06, -4.2], "optB88-vdW": [-2.8, -3.55, -3.69, -3.83], "RPBE": [-2.43, -3.18, -3.33, -3.47]}, "agreement": "The functionals agree on the sign at 300 °C, where they differ by up to 0.73 eV, or 20% of its mean size."}, "O2": {"reaction": "3/2 Co(s) + O2(g) → 1/2 Co3O4(s)", "electronic energy, and free energy at 200, 300 and 400 °C with each gas at 1 bar, in eV": {"rev-vdW-DF2": [-4.09, -3.09, -2.89, -2.7], "r²SCAN+rVV10": [-5.02, -4.02, -3.82, -3.63], "optB88-vdW": [-4.46, -3.46, -3.26, -3.07], "RPBE": [-3.03, -2.03, -1.83, -1.63]}, "agreement": "The functionals agree on the sign at 300 °C, where they differ by up to 1.99 eV, or 67% of its mean size."}, "CH3OH": {"reaction": "CH3OH(g) → 1/4 CO2(g) + 3/4 CH4(g) + 1/2 H2O(g)", "electronic energy, and free energy at 200, 300 and 400 °C with each gas at 1 bar, in eV": {"rev-vdW-DF2": [-0.68, -0.99, -1.04, -1.09], "r²SCAN+rVV10": [-0.7, -1.01, -1.06, -1.11], "optB88-vdW": [-0.68, -0.99, -1.04, -1.1], "RPBE": [-0.78, -1.09, -1.15, -1.2]}, "agreement": "The functionals agree on the sign at 300 °C, where they differ by up to 0.11 eV, or 10% of its mean size."}}, "decomposition_in_the_gas": {"method": "Single points in Gaussian bases in our DFT code, on PBE0-D3(BJ) structures, for the single steps that a search with the learned potential OrbMol-v2 found likeliest. Saddles have transition-state theory's rates, and bonds that break without one a ceiling, from rejoining at every collision. The rates are for 10 Pa of the vapour in 100 Pa of N2, and are forward ones alone, so less is lost where the products rejoin. Surfaces, chains and routes of several steps aren't counted, and can be far faster. Against 5 measured rates of silanes' and aluminium alkyls' eliminations at high pressure, the rates were off by a mean factor of 18.1 in ωB97M-V, 19.8 in PBE0-D3(BJ) and 86.0 in r²SCAN-D4. As free-energy barriers, in ωB97M-V, 8 differences between them of over 0.2 eV (0.68 on average) were 29% off, and 100% had the right sign. So ωB97M-V missed our pass mark (tenfold, with differences under 50% off and 85% right in sign). No transition metal's rate was checked, nor the slowing at low pressure. These rates aren't in the simulation.", "Co(CH2CHCH2)(CO)3": {"fastest_at_400_°C": "Co(CH2CHCH2)(CO)3 → Co(CH2CHCH2)(CO)2 + CO", "log10 of a ceiling on the calculated channels' forward rate per second at 200, 300 and 400 °C": {"ωB97M-V": [5.6, 6.3, 6.6], "PBE0-D3(BJ)": [4.8, 5.8, 6.3], "r²SCAN-D4": [3.1, 4.9, 5.8], "ωB97M(2)": [0.8, 3.6, 5.1], "CCSD(T)": [4.6, 5.7, 6.3]}}, "O2": {"fastest_at_400_°C": "O2 → 2 O", "log10 of a ceiling on the calculated channels' forward rate per second at 200, 300 and 400 °C": {"ωB97M-V": [-48.3, -38.7, -32.0], "PBE0-D3(BJ)": [-49.1, -39.4, -32.5], "r²SCAN-D4": [-51.4, -41.2, -34.1], "ωB97M(2)": [-47.9, -38.4, -31.7], "CCSD(T)": [-45.8, -36.6, -30.2]}}, "CH3OH": {"fastest_at_400_°C": "CH3OH → CH3 + OH", "log10 of a ceiling on the calculated channels' forward rate per second at 200, 300 and 400 °C": {"ωB97M-V": [-27.2, -20.1, -15.0], "PBE0-D3(BJ)": [-26.3, -19.3, -14.4], "r²SCAN-D4": [-24.5, -17.9, -13.2], "ωB97M(2)": [-27.5, -20.3, -15.2], "CCSD(T)": [-26.8, -19.7, -14.8]}}}}, "simulated_growth": {"about": "Simulated every 25 °C. Growth is the metal's atoms a nm² in the last cycle, and counts from 0.15. It's unlimited, as in chemical vapour deposition, if it's over 30 or if a dose of the precursor by itself still deposits over a quarter as much after 200 to 1,900 s of it, on the shared steps, which lack any traps or routes that this cycle's add. That deposit may then still be changing, by tenfold or more. What one reactant deposits otherwise is named at about that share, and etching is a net loss of the metal. Such rates assume an endless supply of gas. Self-limited growth needn't be saturated, since the cycle may clear the residues that stop a reactant by itself. A window is where growth is self-limited, the metal's share of the deposit is within 9 at.% of the film's, the precursor doesn't go on depositing with its residues, and no foreign solid is named. One is named only if it's favoured at the end of every dose (in unlimited growth, of the precursor's), among the elements and the incomplete set of compounds, nearly all binary, that were calculated. The face also has to hold over one atom a nm² of each of its foreign elements, even if only in whole ligands, so a solid may be favoured within a window too. Of several, the one that gains most for each of its atoms is named, though another may be more stable. All four functionals put every checked deposition from a halide, a carbonyl or RuO4 too far uphill, by about half of its enthalpy's mean size, so a lack of growth, or etching, may be false even where they agree.", "doubt": "With no Hubbard U, rev-vdW-DF2 forms CoO from its elements with a static energy of -1.58 eV, 32% less in size than r²SCAN+rVV10's -2.33, so it may miss an oxide. The precursor's carbon has no sink in the model's main runs, so any that stays shuts the face, and limits the growth by assumption. A lack of deposition by the precursor alone, or a window's upper end, is therefore no sign that it's stable. In the other limit, if its carbon can also become graphite with no barrier, which may be too easy, the precursor alone first goes on depositing at 100 °C in rev-vdW-DF2. Only bare C atoms and chains become graphite, so any other fragments can jam the face, and delay that by over 100 K. CoO leaves as fast as its vapour pressure in the model allows at 650 °C in RPBE. That rate is an upper bound, and the pressure can be several powers of ten off, so any etching, onset or end of growth there is unsure. Near or below the simulated amounts of C*, DFT's layers rebuild the face or react, so their saturation is unsure, and a real face may go on reacting. Whether rev-vdW-DF2 has a window rests on which adsorbates are assumed to crowd each other.", "rev-vdW-DF2": {"outcomes": {"50 to 650 °C": "self-limited growth"}, "°C": [100, 150, 200, 250, 300, 350, 400], "Co in a cycle": [1.7, 5.0, 5.0, 5.4, 6.3], "Co from the precursor alone, with no sink for its carbon": [0, 0, 0, 0, 0, 0, 0], "Co from the precursor alone, if its residues can form solids, and its carbon graphite, with no barrier": [0.38, 200, 3300, 31000, 150000, 150000], "C left in broken ligands by its first dose": [14, 14, 14, 14, 14, 14]}, "r²SCAN+rVV10": {"outcomes": {"50 °C": "no growth of Co, with solid Co3O4 favoured", "75 °C": "self-limited growth, with solid C favoured", "100 to 225 °C": "self-limited growth", "250 to 650 °C": "unlimited growth, with solid C favoured; the precursor by itself deposits more if its residues can form Co3C (which is unstable to its elements at 300 °C, and so stands for an impure film)"}, "°C": [100, 150, 200, 250, 300, 350, 400], "Co in a cycle": [2.0, 3.4, 3.6, 7.2, 19, 20], "Co from the precursor alone, with no sink for its carbon": [0, 0.021, 0.24, 2.0, 8.5, 14, 17], "the same if its residues can form solids": [0, 0.022, 0.29, 2.8, 12, 23, 30], "Co from the precursor alone, if its residues can form solids, and its carbon graphite, with no barrier": [0, 0.32, 8.5, 110, 1400, 13000, 80000], "C left in broken ligands by its first dose": [6.7, 10, 9.7, 9.7, 10, 10, 10], "at_50_°C_where_the_cycles_give_no_growth": {"left_on_each_nm2": {"O*": 19, "CHCHO*": 3.6, "H*": 1.7, "CoO(CH2CHCH2)*": 1.1}}}, "optB88-vdW": {"outcomes": {"50 °C": "no growth of Co, with solid Co3O4 favoured", "75 to 650 °C": "self-limited growth"}, "°C": [100, 150, 200, 250, 300, 350, 400], "Co in a cycle": [2.4, 5.5, 6.8, 6.4, 5.4, 4.3, 3.9], "Co from the precursor alone, with no sink for its carbon": [0, 0, 0, 0, 0, 0, 0], "Co from the precursor alone, if its residues can form solids, and its carbon graphite, with no barrier": [0.075, 11, 78, 1800, 26000, 160000, 150000], "C left in broken ligands by its first dose": [8.7, 15, 14, 14, 14, 14, 14], "at_50_°C_where_the_cycles_give_no_growth": {"left_on_each_nm2": {"O*": 19, "CoO(CH2CHCH2)*": 3.0, "CHCCHO*": 0.088}}}, "RPBE": {"outcomes": {"50 to 150 °C": "no growth of Co, with solid Co3O4 favoured", "175 to 650 °C": "self-limited growth"}, "°C": [100, 150, 200, 250, 300, 350, 400], "Co in a cycle": [0, 0, 1.4, 1.6, 1.9, 2.0, 2.0], "Co from the precursor alone, with no sink for its carbon": [0.0054, 0.0064, 0.0079, 0.011, 0.014, 0.019, 0.027], "Co from the precursor alone, if its residues can form solids, and its carbon graphite, with no barrier": [0.0078, 0.72, 5.1, 5.6, 4.4, 3.6, 3.1], "still_changing_in_the_last_cycle": "150 °C", "earlier_cycles_that_did_grow_where_the_last_doesn't,_if_ten_or_more": {"50 °C": 17, "75 °C": 18, "100 °C": 17, "125 °C": 18, "150 °C": 18}, "C left in broken ligands by its first dose": [3.1, 3.5, 3.3, 3.3, 3.3, 3.2, 3.1], "at_150_°C_where_the_cycles_give_no_growth": {"left_on_each_nm2": {"O*": 12, "CoO(CH2CHCH2)*": 3.0}, "most_limiting_step": "The face is still slowly filling with C and O, of which the doses remove less than they bring."}}, "rev-vdW-DF2, if every adsorbate crowds every other": {"50 to 450 °C": "no growth of Co, with solid Co3O4 favoured", "475 to 600 °C": "no growth of Co, with solid Co3O4 favoured; the precursor by itself deposits more if its residues can form Co3C (which is unstable to its elements at 300 °C, and so stands for an impure film)", "625 to 650 °C": "self-limited growth"}}, "one_simulated_cycle": {"about": "Cycle 3 of rev-vdW-DF2's simulation at 225 °C, on each nm². Only the largest amounts are given.", "doses": [{"dose": "Co(CH2CHCH2)(CO)3", "gases_given_off_less_taken_up": {"CO(g)": 24, "H2(g)": 12, "Co(CH2CHCH2)(CO)3(g)": -5.2, "CH2CCH2(g)": 0.34, "C2H2(g)": 0.17, "CO2(g)": 0.011}, "left_after_its_purge": {"C*": 14, "O*": 3.7}}, {"dose": "O2", "gases_given_off_less_taken_up": {"O2(g)": -20, "CO2(g)": 14}, "left_after_its_purge": {"O*": 16}}, {"dose": "CH3OH", "gases_given_off_less_taken_up": {"H2(g)": 54, "CH3OH(g)": -27, "CO2(g)": 12, "CO(g)": 7.1, "H2O(g)": 0.55}, "left_after_its_purge": {"CO*": 8.1, "O*": 3.7}}]}, "simulated_window_up_to_400_°C": {"rev-vdW-DF2": "50 to 400 °C", "r²SCAN+rVV10": "100 to 225 °C", "optB88-vdW": "75 to 400 °C", "RPBE": "175 to 400 °C", "agreement": "All have one, and share 175 to 225 °C.", "rev-vdW-DF2, if every adsorbate crowds every other": "none", "what the precursor's own deposition leaves of each window if its carbon can also become graphite with no barrier": {"rev-vdW-DF2": "50 to 100 °C", "r²SCAN+rVV10": "100 to 150 °C", "optB88-vdW": "75 to 100 °C", "RPBE": "none"}, "caveat": "Within rev-vdW-DF2's window, a long dose of the precursor by itself favours solid C. It might go on decomposing on that solid, which the model can't show, so a real window may end far lower.", "solids_within_a_cycle": "At 225 °C rev-vdW-DF2 favours solid C after Co(CH2CHCH2)(CO)3, by 1.08 eV an atom; and Co3O4 after O2, by 0.78 eV an atom; and C after CH3OH, by 0.34 eV an atom. The model keeps such atoms on top, for another dose to remove, so a real film may be less pure, or that solid.", "self-limited growth, without the window's other conditions": {"rev-vdW-DF2": "50 to 400 °C", "r²SCAN+rVV10": "75 to 225 °C", "optB88-vdW": "75 to 400 °C", "RPBE": "175 to 400 °C"}}}